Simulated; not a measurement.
{"formula": "SrCr2(SeO3)4", "space_group": "P2/m", "property": "effective masses", "method": {"name": "r²SCAN+U without spin–orbit coupling or phonons, as the bare bands' conductivity masses, averaged over each edge's carriers at 300 K", "program": "The DFT code and BoltzTraP2 26.3.1"}, "notes": ["A carrier's mass is the harmonic mean over directions.", "The distance to the next band is the least at one k-point, among the states within 0.1 eV of the edge.", "The moments are held in their order, which a real crystal may have lost at 300 K. Another order, even of nearly the same energy, can halve or double a heavy mass.", "These masses can depend strongly on the U, and with the same U two codes differed by a quarter in one of our tests. Real carriers in such a crystal may hop as small polarons, which are left out.", "The remaining notes are on the crystal's structure and ground state.", "In our tests on oxides, the gap in r²SCAN with a U missed measured ones by 0.5 eV on average, and was about as often too wide as too narrow.", "r²SCAN+U can choose the wrong magnetic order, or give one to a crystal that really has none."], "caution": "Some of these results are doubtful; see the notes after them.", "values": {"electron_mass_mₑ": 8.6, "electron_masses_by_direction_mₑ": {"along b": 5.6, "at 21° from [10−1]": 8.8, "at 21° from [101]": 18}, "electron_density_of_states_mass_mₑ": 7.0, "effective_density_of_conduction_states_at_300_K_per_cm3": 4.7e+20, "distance_to_the_next_conduction_band_of_its_spin_eV": 0.02, "hole_mass_mₑ": 13, "hole_masses_by_direction_mₑ": {"along b": 6.1, "at 7° from [101]": 25, "at 7° from [10−1]": 48}, "hole_density_of_states_mass_mₑ": 14, "effective_density_of_valence_states_at_300_K_per_cm3": 1.3e+21, "distance_to_the_next_valence_band_of_its_spin_eV": 0.0}, "structure": {"cell": {"a": 7.035, "b": 5.348, "c": 7.095, "beta": 91.46}, "sites": [["Sr", "1a", 0, 0, 0], ["Cr", "1c", 0, 0, 0.5], ["Cr", "1e", 0.5, 0.5, 0], ["Se", "2m", 0.4139, 0, 0.7778], ["Se", "2n", 0.2095, 0.5, 0.3951], ["O", "2m", 0.2705, 0, 0.5836], ["O", "2n", 0.4002, 0.5, 0.2577], ["O", "4o", 0.0726, 0.2555, 0.3087], ["O", "4o", 0.3184, 0.236, 0.912]], "relaxed_in": "r²SCAN+U (U = 1 eV on Cr)", "starting_structure": "a guess, made by putting other elements into another crystal's structure, and relaxing or resizing it with learned potentials"}, "ground_state": {"method": "r²SCAN+U", "program": "dft", "energy_above_hull_meV_per_atom": 0, "magnetic_order": "antiferromagnetic"}, "notes_on_the_results": {"notes": ["The magnetic cell is twice as large as the crystal's primitive cell. That folds the bands, so the next band can be the same one, brought from another wavevector.", "The remaining notes are on the crystal's structure and ground state.", "In rougher runs, whose k-points may differ, another magnetic order lies only 1.8 meV per Cr above the one that is given, and has a gap in r²SCAN+U that is about 0.4 eV narrower."], "on_the_method": {"known_error": "We have no test on magnets or on bands as narrow as its electrons' and holes', whose masses depend strongly on the functional and the U, and whose real carriers often hop as small polarons."}}, "run_times": {"this_property": ["r²SCAN+U single point with band energies, 5 runs (38 atoms, 96 k-points, spin-polarised): from 83 s (bands at 32 k-points) to 8.2 min (bands at 320 k-points) on 16 vCPUs (AMD EPYC), summing to 26 min.", "BoltzTraP2, band interpolation and Boltzmann transport (38 atoms, 18 bands, 280 irreducible k-points): 9 s on 4 vCPUs (Intel Xeon).", "Together these used 7.1 vCPU-hours."]}}